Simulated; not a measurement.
{"formula": "Ca2AgIrO6", "space_group": "P1", "property": "band gap and magnetic moments under pressure", "method": {"name": "r²SCAN, from cells of slightly less and more volume with the shape and atoms relaxed, at 0 K", "program": "dft", "known_error": "In our tests of r²SCAN on nine mostly stiff crystals without moments, the gap's dE/d ln V was on average 1.0 eV from the measured one and its dE/dP 7 meV per GPa, though a soft crystal's error per GPa can be many times that, and those tests say nothing of a magnet's slopes."}, "notes": ["The slopes leave out spin–orbit coupling, which can change them.", "The remaining notes are on the crystal's structure and ground state.", "The magnetic orders were compared without spin–orbit coupling, which is strong on Ir, and can change which is lowest.", "r²SCAN can choose the wrong magnetic order, or give one to a crystal that really has none."], "caution": "The crystal's structure or ground state is in some doubt; see the notes after the results.", "structure": {"cell": {"a": 5.47, "b": 5.546, "c": 5.719, "alpha": 61.97, "beta": 61.86, "gamma": 89.99}, "sites": [["Ag", "1a", 0, 0, 0], ["Ca", "1a", 0.2364, 0.6761, 0.5318], ["Ca", "1a", 0.7299, 0.19, 0.5286], ["Ir", "1a", 0.5153, 0.5344, 0.9658], ["O", "1a", 0.2011, 0.336, 0.3859], ["O", "1a", 0.3114, 0.8035, 0.8195], ["O", "1a", 0.3832, 0.3206, 0.8428], ["O", "1a", 0.6303, 0.8058, 0.0465], ["O", "1a", 0.7727, 0.3271, 0.0497], ["O", "1a", 0.8384, 0.7751, 0.5364]], "relaxed_in": "r²SCAN", "starting_structure": "a calculated one from the Alexandria database"}, "values": {"gap_slope_with_pressure_meV_per_GPa": 13.0, "gap_slope_with_log_volume_eV": -1.16, "least_direct_gap_slope_with_log_volume_eV": -1.48, "log_moment_slope_with_log_volume": 0.32, "hydrostatic_bulk_modulus_GPa": 89.4}, "ground_state": {"method": "r²SCAN", "program": "dft", "energy_above_hull_meV_per_atom": 57, "band_gap_eV": 0.36, "band_gap_with_spin_orbit_eV": 0.26, "magnetic_order": "antiferromagnetic", "kind_of_order_is_decided_in_this_method": false}, "notes_on_the_results": {"notes": ["With 1% less and more volume (steps of 0.01 in ln V), and the shape and atoms relaxed, in the same magnetic order, the pressure changes by +0.91 and −0.87 GPa, which is a bulk modulus of 89.4 GPa. Each 1% of volume changes a by 0.10%, b by 0.50% and c by 0.14%, and the angles too.", "The r²SCAN gap changes by +11 meV when squeezed and by −12 meV when stretched, so dE/d ln V is −1.16 eV and dE/dP is 13.0 meV per GPa.", "The least direct gap changes by +14 meV when squeezed and by −15 meV when stretched, so its dE/d ln V is −1.48 eV and its dE/dP is 16.5 meV per GPa.", "The integral of the spin density's size, which is 0.27 μB per atom, changes by −0.34% when squeezed and by +0.30% when stretched, so d ln m/d ln V is 0.32.", "The remaining notes are on the crystal's structure and ground state.", "The crystal's relaxation began in space group R3 with 10 atoms in the primitive cell, and didn't keep that symmetry.", "The magnetic order is undecided, since the states that were compared may fill their orbitals differently.", "Against the structure on which the magnetic orders were first compared, the lowest one's relaxation strains the crystal by up to 5.9% and shifts atoms by up to 0.12 Å.", "Without a U, the gap in r²SCAN of a compound with moments on an open d shell can be several times too narrow."]}, "run_times": {"this_property": ["r²SCAN relaxation in a fixed cell, 11 runs (20 atoms, 150 k-points, spin-polarised): from 41 s (1 step) to 91 s (5 steps) on 16 vCPUs (AMD EPYC), summing to 11 min.", "r²SCAN single point with band energies, 3 runs (20 atoms, 150 k-points, bands at 59 k-points, spin-polarised): 42 to 57 s each on 16 vCPUs (AMD EPYC), summing to 2.4 min.", "Together these used 3.6 vCPU-hours."]}}